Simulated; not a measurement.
{"formula": "BaSr2Eu2Cl10", "space_group": "I4/mmm", "property": "relaxed structure and formation energy", "method": {"name": "r²SCAN+rVV10", "program": "dft"}, "notes": ["A learned potential took the relaxation's first steps, and DFT finished it. No distortion of lower symmetry was looked for, except any that an order of spins or orbitals brings, so the crystal may be unstable against one.", "The hull is built from a list of measured and predicted phases of these elements, in the same method. Most of those were relaxed by a learned potential and then loosely by DFT, which in a few left the potential's cell as it was.", "A label such as Cl1 counts that element's sites, in the structure's order.", "Our list of phases has no other structure of this formula, so none was compared.", "r²SCAN can make the volume of a compound of divalent Eu 5% too small.", "r²SCAN+rVV10 can choose the wrong magnetic order, or give one to a crystal that really has none."], "caution": "Some of these results are doubtful; see the notes after them.", "structure": {"cell": {"a": 4.941, "c": 35.106}, "sites": [["Ba", "2a", 0, 0, 0], ["Sr", "4e", 0, 0, 0.2006], ["Eu", "4e", 0, 0, 0.3975], ["Cl", "4d", 0, 0.5, 0.25], ["Cl", "8g", 0, 0.5, 0.0539], ["Cl", "8g", 0, 0.5, 0.1513]], "relaxed_in": "r²SCAN+rVV10", "before_relaxation": {"source": "a calculated one, made by putting other elements into a structure from the Materials Project or the Crystallography Open Database and relaxing it with the learned potential PET-OMat", "space_group": "I4/mmm", "cell": {"a": 5.003, "c": 35.48}, "sites": [["Ba", "2a", 0, 0, 0], ["Sr", "4e", 0, 0, 0.2009], ["Eu", "4e", 0, 0, 0.3971], ["Cl", "4d", 0, 0.5, 0.25], ["Cl", "8g", 0, 0.5, 0.0541], ["Cl", "8g", 0, 0.5, 0.1512]]}}, "values": {"formation_energy_eV_per_atom": -2.892, "energy_above_hull_meV_per_atom": 23, "cohesive_energy_eV_per_atom": 4.49, "band_gap_eV": 1.37, "gap_is_direct": true, "least_direct_gap_eV": 1.37, "density_g_per_cm3": 3.76, "volume_Å3_per_atom": 28.57, "magnetic_order": "ferromagnetic", "kind_of_order_is_decided_in_this_method": false, "net_moment_μB_per_formula_unit": 14.0, "dimensions_of_bonding": 3, "is_polar": false, "nearest_neighbours_Å": {"Eu–Cl": 3.0, "Sr–Cl": 3.02, "Ba–Cl": 3.11}, "neighbours": {"Ba": "8 Cl at 3.11 Å [BaCl₈ cube]", "Sr": "8 Cl at 3.02 Å [SrCl₈ cube]", "Eu": "8 Cl (4 at 3.00 and 4 at 3.01 Å) [EuCl₈ cube]", "Cl1": "4 Sr at 3.02 Å", "Cl2": "2 Eu at 3.00 Å and 2 Ba at 3.11 Å", "Cl3": "2 Eu at 3.01 Å and 2 Sr at 3.02 Å"}, "lowest_mixture_of_other_formulas": [{"formula": "EuCl2", "space_group": "Pnma", "share_of_atoms": 0.4, "formation_energy_eV_per_atom": -2.838, "structure_is_from": "the Materials Project"}, {"formula": "Ba2SrCl6", "space_group": "P-62m", "share_of_atoms": 0.3, "formation_energy_eV_per_atom": -3.001, "structure_is_by_analogy": true}, {"formula": "SrCl2", "space_group": "Pnma", "share_of_atoms": 0.3, "formation_energy_eV_per_atom": -2.932, "structure_is_by_analogy": true}], "energy_above_that_mixture_meV_per_atom": 23}, "notes_on_the_results": {"notes": ["Through its 8 Cl, Ba shares edges with 4 Ba and 8 Eu. Through its 8 Cl, Sr shares edges with 8 Sr and 4 Eu. Through its 8 Cl, Eu shares edges with 4 Ba, 4 Sr and 4 Eu.", "The formation energy is relative to bcc Ba, fcc Sr (ferromagnetic in r²SCAN+rVV10, unlike the real metal; the moments lower that metal by about 8 meV per Sr atom), distorted bcc Eu (antiferromagnetic in r²SCAN+rVV10) and Cl₂ molecules.", "The SrCl₂ in the mixture lies 9 meV per atom below a measured form, which is in space group Fm-3m (COD 1541509).", "The magnetic order is undecided, since the lowest states are too close to rank with confidence.", "The gap depends on the order: in r²SCAN+rVV10 and on the same k-points, another state, with opposed spins and no net moment, has a gap that is 0.07 eV wider.", "The band gap is direct, at the zone-boundary point k = (0.5, 0.5, 0). Both edges of the gap belong to the majority spin. r²SCAN puts europium's filled 4f states too high, so the real gap may be much wider than r²SCAN's. Here k is in the reciprocal axes of the conventional cell."], "on_the_method": {"known_error": "On compounds with a large volume per atom in our tests, it missed measured formation enthalpies by 0.06 eV per atom and volumes by 1.7% on average. Its competing phases and elements may have used any of our builds. Put on one zero, their energies agreed within 0.13 meV per atom in nine of ten, but about one magnetic run in fifty ended in another state."}}, "run_times": {"relaxation_and_ground_state": ["r²SCAN+rVV10 single point, 5 runs (15 atoms, spin-polarised): from 21 s (25 k-points, light settings) to 33 s (4×4×4 k-mesh, light settings) on 4 vCPUs (Intel Xeon), summing to 2.4 min.", "r²SCAN+rVV10 single point, 8 runs (spin-polarised): from 8 s (15 atoms, 128 k-points) to 19 s (30 atoms, 32 k-points, light settings) on 16 vCPUs, summing to 98 s.", "r²SCAN+rVV10 relaxation (15 atoms, 25 k-points, spin-polarised, 4 steps): 10 s on 16 vCPUs (AMD EPYC).", "r²SCAN+rVV10 single point with band energies, 2 runs (15 atoms, 128 k-points, spin-polarised): 12 s (bands at 31 k-points) and 24 s (bands at 11 k-points) on 16 vCPUs.", "Together these used 48 vCPU-minutes."]}}